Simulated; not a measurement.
{"formula": "TeSe3O9", "space_group": "Cc", "property": "piezoelectric response", "method": {"name": "r²SCAN, from the Berry phases and stresses of strained cells, the Born charges and the vibrations at Γ, at 0 K", "program": "dft", "known_error": "In our tests of r²SCAN on three crystals like wurtzite, d₃₃ was 2 to 20% from the measured one, and a soft crystal's coefficients, or those whose electrons' and atoms' parts largely cancel, can be much further off."}, "notes": ["The coefficients are the independent ones of one domain, in Voigt's notation, with x along a and y in the plane of a and b. e is for a held strain, and d for a free crystal. Both change sign in the inverted crystal.", "The values leave out spin–orbit coupling.", "The remaining notes are on the crystal's structure and ground state.", "The gap in r²SCAN is typically 20 to 30% too narrow, by our tests."], "caution": "The crystal's structure or ground state is in some doubt; see the notes after the results.", "structure": {"cell": {"a": 12.935, "b": 8.326, "c": 10.275, "beta": 135.71}, "sites": [["Te", "4a", 0, -0.0566, 0], ["Se", "4a", 0.074, 0.2531, 0.8427], ["Se", "4a", 0.1565, 0.2922, 0.2462], ["Se", "4a", 0.3238, 0.1433, 0.6599], ["O", "4a", 0.0299, 0.4193, 0.1717], ["O", "4a", 0.0587, 0.1014, 0.1817], ["O", "4a", 0.1019, 0.0631, 0.9497], ["O", "4a", 0.2004, 0.1573, 0.6852], ["O", "4a", 0.2494, 0.2951, 0.4947], ["O", "4a", 0.3125, 0.4926, 0.3046], ["O", "4a", 0.4665, 0.2447, 0.857], ["O", "4a", 0.4593, 0.1585, 0.3363], ["O", "4a", 0.451, 0.308, 0.1063]], "relaxed_in": "r²SCAN", "starting_structure": "a calculated one from the Alexandria database"}, "values": {"largest_longitudinal_e_C_per_m2": 1.27, "largest_longitudinal_d_pC_per_N": 30.7, "largest_shear_d_pC_per_N": 43.5, "size_of_hydrostatic_d_pC_per_N": 31.1, "largest_longitudinal_g_mV_m_per_N": 261, "largest_thickness_coupling_k2_percent": 27.3, "largest_shear_thickness_coupling_k2_percent": 10.6, "largest_clamped_film_e31f_C_per_m2": 0.51, "largest_harvesting_figure_GPa": 2.0, "e_C_per_m2": {"e11": -1.14, "e12": -0.35, "e13": -0.09, "e15": -0.14, "e24": 0.14, "e26": -0.4, "e31": -0.49, "e32": -0.29, "e33": 0.05, "e35": -0.43}, "d_pC_per_N": {"d11": -30.6, "d12": -12.0, "d13": 13.6, "d15": 7.2, "d24": 12.0, "d26": -22.4, "d31": -11.8, "d32": -4.3, "d33": 5.0, "d35": -11.8}, "elastic_constants_GPa": {"C11": 45.1, "C12": 6.0, "C13": 21.5, "C22": 34.0, "C23": 11.8, "C33": 55.6, "C44": 27.3, "C55": 25.9, "C66": 22.3, "C15": 3.2, "C25": 11.1, "C35": -6.8, "C46": 8.4}}, "ground_state": {"method": "r²SCAN", "program": "dft", "energy_above_hull_meV_per_atom": 96, "magnetic_order": "none"}, "notes_on_the_results": {"notes": ["The longitudinal e is largest in size along (x, y, z) = (0.95, 0.00, 0.33), at −1.27 C/m². Of that, −0.03 comes from the electrons with the atoms held, and −1.24 from the atoms' shifts.", "A plate's most nearly longitudinal thickness vibration has a coupling k² of up to 27.3%, with the plate's normal along (x, y, z) = (0.99, 0.00, 0.13). Along it, the static permittivity with the cell held is 9.0, and the stiffness against stretching is 48 GPa. A shear thickness vibration's k² is up to 10.6%, with the normal along (x, y, z) = (0.52, 0.66, 0.54). Its motion is along (x, y, z) = (0.81, −0.36, −0.46), with an e of 0.47 C/m² in size and a stiffness at zero field of 16.9 GPa. The static permittivity along that normal is 12.5.", "In a film that its substrate holds in the plane, the transverse coefficient e₃₁,f, which is the charge on its faces for a stretch in the plane, is up to 0.51 C/m² in size, with the film's normal along (x, y, z) = (0.42, 0.00, 0.91). With that normal, e₃₁,f is −0.51 C/m² for a stretch along (x, y, z) = (0.91, 0.00, −0.42), against −0.13 for one across that. Of the −0.51, −0.05 comes from the electrons with the atoms held, and −0.46 from the atoms' shifts, to which the vibration at 601 cm⁻¹ (88% O and 11% Se, by kinetic energy) gives −0.33. The harvesting figure e₃₁,f²/ε is up to 2.0 GPa, with the normal along (x, y, z) = (0.99, 0.00, 0.16), where e₃₁,f is 0.47 C/m² in size and the film's relative permittivity is 12.8.", "In size, the largest longitudinal d is 30.7 pC/N, along (x, y, z) = (1.00, 0.00, 0.05). The largest voltage coefficient g of a plate with electrodes on its faces, which is d over the free crystal's permittivity, both along its normal, is 261 mV m/N, along a. The largest shear coefficient of any cut is 43.5 pC/N in size, with the field along (x, y, z) = (0.76, 0.00, 0.65), and the shear in a plane that contains the field. The hydrostatic coefficient, which is the polarisation that an equal pressure on all sides gives, is 31.1 pC/N in size.", "The remaining notes are on the crystal's structure and ground state.", "The crystal's relaxation moved far from the starting structure."]}, "run_times": {"this_property": ["r²SCAN DFPT Γ-point phonons, permittivity and Born charges with their ground state (26 atoms, 45 k-points, further k-points of its own for the field's response): 1.8 min on 16 vCPUs (AMD EPYC).", "r²SCAN single point with Berry-phase polarisation, 9 runs (26 atoms, 4×4×4 k-mesh): 14 to 24 s each on 16 vCPUs (AMD EPYC), summing to 2.7 min.", "Together these used 73 vCPU-minutes."]}}